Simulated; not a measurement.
{"formula": "Ca2Pd5Au2In", "space_group": "P4/mbm", "property": "optical response and colour of a metal", "method": {"name": "r²SCAN", "program": "dft", "known_error": "In our tests on 21 metals, its reflectance near 633 nm missed the measured one by 4 percentage points in the median, but by 19 to 28 in copper, TiN and AuAl₂, and in an earlier test by 38 in VN."}, "notes": ["The spectrum is that of independent particles, without local fields or spin–orbit coupling. The free electrons' damping isn't calculated, but taken as 0.1 eV. The transitions between bands are smeared by 0.1 eV, and their lifetimes, which would smooth peaks and dips, are left out.", "A reflectance is a flat surface's at normal incidence, and the colour is that of its mirror reflection in daylight. They and ε are means over polarisations. The film is free-standing and has that mean ε, and the sunlight is AM1.5G. The sphere is far smaller than the wavelength, and a value for a range is a mean over photon energy.", "r²SCAN puts the filled d bands of Au too high, so any transitions from them begin too low, in a true metal by some tenths of an eV.", "The lowest plasmon is taken as the first energy at which ε₁ rises through zero with an ε₂ under 2, or under 5 if that zero is sharp. The strongest peak of energy loss can lie far higher."], "values": {"unscreened_plasma_energy_of_free_electrons_eV": 3.55, "least_unscreened_plasma_energy_over_polarisations_eV": 2.67, "polarisation_of_plasmon_and_onset": "along c", "lowest_plasmon_eV": 7.42, "interband_onset_eV": null, "reflectance_percent": {"450 nm": 51, "550 nm": 51, "633 nm": 51, "650 nm": 51}, "permittivity_at_633_nm": {"ε1": -2.0, "ε2": 15}, "interband_ε2": {"0.5 eV": 80, "0.75 eV": 42, "1 eV": 28, "1.25 eV": 21, "1.5 eV": 18, "2 eV": 15, "3 eV": 10, "5 eV": 5.4}, "plasmonic_quality_−ε1/ε2_at_633_nm": 0.13, "colour_CIELAB": {"L*": 77, "a*": -1, "b*": 1, "C*": 1}, "sunlight_absorbed_by_an_opaque_piece_percent": 42, "daylight_through_a_10_nm_film_percent": 30, "width_of_hyperbolic_range_eV": 0.0, "absorption_of_a_small_sphere_in_water_um2_per_um3": {"400 to 700 nm": 19, "700 to 1350 nm": 7.0}, "mean_interband_ε2_from_800_to_2500_nm": 33}, "structure": {"cell": {"a": 9.682, "c": 4.048}, "sites": [["Ca", "4g", 0.169, 0.669, 0], ["Pd", "2c", 0, 0.5, 0.5], ["Pd", "8j", 0.0621, 0.1965, 0.5], ["Au", "4g", 0.3708, 0.8708, 0], ["In", "2a", 0, 0, 0]], "relaxed_in": "r²SCAN", "starting_structure": "a calculated one from the Alexandria database"}, "ground_state": {"method": "r²SCAN", "program": "dft", "energy_above_hull_meV_per_atom": 45, "magnetic_order": "none"}, "notes_on_the_results": {"notes": ["The free electrons' plasma energy is 3.55 eV (2.7 across c and 4.9 along c). The plasmon is given for light polarised along c, where the crystal conducts best. With the transitions between bands, the lowest plasmon lies at 7.42 eV, where that polarisation's ε₁ rises through zero and ε₂, with the free electrons' part, is 1.9. By axis, the lowest plasmons are: none under 8 eV (a zero at 1.73 eV is too damped) across c and 7.42 eV along c.", "For light polarised along c, the ε₂ of the transitions between bands is already over 1 at 0.3 eV, the lowest energy that is looked at, so no onset is given. A clear window, in which it stays under 1 just above the plasmon, is looked for only where the plasmon lies under 5 eV.", "At 633 nm, by axis, ε is 1.1 + 13i across c and −8.2 + 20i along c. Depending on the polarisation, it reflects 46% across c and 63% along c, a contrast of 17 points.", "The absorption of a small sphere of it in water has no strong, clear peak between 0.5 and 5 eV, but rises to 89 μm² per μm³ by 5 eV. The sphere's plasmon needs ε₁ near −3.5 and a small ε₂.", "From 1.74 eV to 2.78 eV, ε₁ is negative for one polarisation and positive for another, and that is the widest of several such stretches. But to count as hyperbolic it has to be larger in size than ε₂ in both, and no such range is 0.05 eV wide. Within that stretch it comes nearest at 2.20 eV, where ε is 1.9 + 13i across c and −9.2 + 18i along c."]}, "run_times": {"this_property": ["r²SCAN single point with independent-particle optics (20 atoms, 192 k-points, 96-point k-mesh for the optics, 344 bands, k·p interpolation between the k-points): 8.7 min on 4 vCPUs (Intel Xeon)."]}}